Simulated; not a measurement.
{"formula": "Rb2Ta3MoO12", "space_group": "R-3m", "property": "relaxed structure and formation energy", "method": {"name": "r²SCAN", "program": "dft", "known_error": "On oxides and halides in our tests, it missed measured formation enthalpies by 0.07 eV per atom and volumes by 1% on average. Its competing phases and elements may have used any of our builds. Put on one zero, their energies agreed within 0.13 meV per atom in nine of ten, but about one magnetic run in fifty ended in another state."}, "notes": ["A learned potential took the relaxation's first steps, and DFT finished it. No distortion of lower symmetry was looked for, except any that an order of spins or orbitals brings, so the crystal may be unstable against one.", "The values with spin–orbit coupling rest on a further run, with no atom moved and the spins started along c. All the others leave it out.", "The hull is built from a list of measured and predicted phases of these elements, in the same method. Most of those were relaxed by a learned potential and then loosely by DFT, which in a few left the potential's cell as it was.", "In our tests the cohesive energies of 22 transition metals missed by 0.4 eV per atom on average, and a compound carries its elements' errors in proportion.", "The states at the Fermi level are averaged over about 0.1 eV.", "A label such as O1 counts that element's sites, in the structure's order.", "The formation energy is relative to bcc Rb, bcc Ta, bcc Mo and O₂ molecules.", "Our list of phases has no other structure of this formula, so none was compared.", "Without a U, r²SCAN can turn an insulating oxide or halide with moments into a metal.", "r²SCAN can give a metal moments that are too large, or that the real one lacks, and can choose the wrong order."], "caution": "Some of these results are doubtful; see the notes after them.", "values": {"formation_energy_eV_per_atom": -2.635, "energy_above_hull_meV_per_atom": 74, "cohesive_energy_eV_per_atom": 6.25, "band_gap_eV": 0.0, "states_at_fermi_level_per_eV_per_atom": 0.39, "unenhanced_sommerfeld_coefficient_mJ_per_K2_per_mol_of_atoms": 0.93, "density_g_per_cm3": 5.88, "volume_Å3_per_atom": 15.71, "magnetic_order": "ferromagnetic", "kind_of_order_is_decided_in_this_method": false, "net_moment_μB_per_formula_unit": 1.0, "formation_energy_with_spin_orbit_eV_per_atom": -2.632, "band_gap_with_spin_orbit_eV": 0.0, "states_at_fermi_level_with_spin_orbit_per_eV_per_atom": 0.4, "dimensions_of_bonding": 3, "is_polar": false, "nearest_neighbours_Å": {"Mo–O": 1.9, "Ta–O": 1.97, "Rb–O": 3.22}, "neighbours": {"Rb": "18 O (6 at 3.22 to 3.30 and 12 at 3.72 to 3.75 Å)", "Ta": "6 O (4 at 1.97 and 2 at 1.98 Å) [TaO₆ octahedron]", "Mo": "6 O at 1.90 Å [MoO₆ octahedron]", "O1": "1 Mo at 1.90 Å, 1 Ta at 1.98 Å (Mo–O–Ta 143°) and 3 Rb (1 at 3.30 and 2 at 3.75 Å)", "O2": "2 Ta at 1.97 Å (140° apart) and 3 Rb (1 at 3.22, 1 at 3.72 and 1 at 3.74 Å)"}, "shortest_distances_of_other_pairs_Å": {"Ta–Mo": 3.67, "Ta–Ta": 3.69}, "lowest_mixture_of_other_formulas": [{"formula": "RbTa5O13", "space_group": "Pbcm", "share_of_atoms": 0.528, "formation_energy_eV_per_atom": -3.065, "structure_is_by_analogy": true}, {"formula": "RbTaMoO6", "space_group": "Ima2", "share_of_atoms": 0.25, "formation_energy_eV_per_atom": -2.59, "structure_is_from": "our own calculations"}, {"formula": "Rb2MoO4", "space_group": "C2/m", "share_of_atoms": 0.194, "formation_energy_eV_per_atom": -2.275, "structure_is_from": "the Materials Project"}, {"formula": "O2", "space_group": "C2/m", "share_of_atoms": 0.028, "formation_energy_eV_per_atom": -0.028, "structure_is_from": "the Materials Project"}], "energy_above_that_mixture_meV_per_atom": 74}, "structure": {"cell": {"a": 7.387, "c": 17.953}, "sites": [["Rb", "6c", 0, 0, 0.3761], ["Ta", "9d", 0.5, 0, 0.5], ["Mo", "3a", 0, 0, 0], ["O", "18h", 0.121, 0.879, 0.9386], ["O", "18h", 0.1258, 0.8742, 0.1895]], "relaxed_in": "r²SCAN", "before_relaxation": {"source": "a calculated one from the Alexandria database", "space_group": "R-3m", "cell": {"a": 7.465, "c": 18.196}, "sites": [["Rb", "6c", 0, 0, 0.3762], ["Ta", "9d", 0.5, 0, 0.5], ["Mo", "3a", 0, 0, 0], ["O", "18h", 0.1218, 0.8782, 0.9384], ["O", "18h", 0.1253, 0.8747, 0.1889]]}}, "notes_on_the_results": {"notes": ["Through its 6 O, Ta shares corners with 4 Ta (Ta–O–Ta 140°) and 2 Mo. Through its 6 O, Mo shares corners with 6 Ta. That count leaves out Rb.", "The magnetic order is undecided, since a rougher run with opposed spins, which are slight within the atomic spheres, ended near or below parallel spins and wasn't followed up.", "Its Fermi level lies about 0.2 eV below a gap of about 2.8 eV, with 1 hole between them for every 18 atoms."]}, "run_times": {"relaxation_and_ground_state": ["The learned potential PET-MAD, first guess at the structure, which DFT may not use (18 atoms): 14 s on 4 vCPUs (AMD EPYC).", "r²SCAN single point, 4 runs (18 atoms): from 5 s (4×4×4 k-mesh, light settings) to 8 s (4×4×4 k-mesh, spin-polarised, light settings) on 4 vCPUs (AMD EPYC), summing to 28 s.", "r²SCAN single point, 6 runs: from 4 s (18 atoms, 4×4×4 k-mesh, spin-polarised, light settings) to 15 s (36 atoms, 32 k-points, spin-polarised, light settings) on 16 vCPUs, summing to 55 s.", "r²SCAN relaxation, 2 runs (18 atoms, 4 steps): 7 s (7×7×7 k-mesh) and 13 s (5×5×5 k-mesh, spin-polarised) on 16 vCPUs.", "r²SCAN single point with band energies, 3 runs (18 atoms, 7×7×7 k-mesh, spin-polarised): from 10 s (bands at 34 k-points) to 14 s (bands at 101 k-points) on 16 vCPUs (AMD EPYC), summing to 35 s.", "r²SCAN single point with density of states (18 atoms, 4×4×4 k-mesh, 8×8×8 k-mesh for the density of states, spin-polarised): 13 s on 16 vCPUs (Intel Xeon).", "r²SCAN+SOC single point with density of states (18 atoms, 4×4×4 k-mesh, 8×8×8 k-mesh for the density of states): 20 s on 16 vCPUs (AMD EPYC).", "Together these used 41 vCPU-minutes."]}}